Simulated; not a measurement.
{"formula": "GdRu2", "space_group": "P6_3/mmc", "property": "relaxed structure and ground state", "method": {"name": "PBE", "program": "VASP 6.6.1", "in_general": "The crystal is relaxed with density functional theory in VASP, a plane-wave PAW code, using PBE, a GGA functional, with spin. DFT starts from a learned potential's guess (PET-MAD or PET-OMat) where that lies near the starting structure, and from the starting structure too where the guess goes far. A few collinear magnetic orders are tried wherever a moment survives, and the relaxation keeps the starting symmetry unless such an order lowers it. All this is at 0 K, for perfectly ordered crystals, without zero-point energy, spin–orbit coupling, a Hubbard U or long-range dispersion forces. VASP gives the energies, forces and stresses, and our own optimiser moves the atoms and the cell, with the stress corrected for the finite cutoff."}, "structure": {"cell": {"a": 5.273, "c": 9.012}, "sites": [["Gd", "4f", "1/3", "2/3", 0.0675], ["Ru", "2a", 0, 0, 0], ["Ru", "6h", 0.8298, 0.6596, 0.25]], "relaxed_in": "PBE", "starting_structure": "a calculated one from the Open Quantum Materials Database", "before_relaxation": {"space_group": "P6_3/mmc", "cell": {"a": 5.271, "c": 8.945}, "sites": [["Gd", "4f", "1/3", "2/3", 0.0667], ["Ru", "2a", 0, 0, 0], ["Ru", "6h", 0.8298, 0.6596, 0.25]]}}, "values": {"volume_Å3_per_atom": 18.08, "density_g_per_cm3": 11.0, "formation_energy_eV_per_atom": -0.248, "band_gap_eV": 0.0, "magnetic_order": "ferromagnetic", "net_spin_moment_μB_per_formula_unit": 6.79, "largest_atomic_spin_moment_μB": 6.99}, "notes_on_the_results": {"notes": ["Relaxed GdRu₂: space group P6_3/mmc, 12 atoms in the primitive cell, 18.08 Å³ per atom, 11.00 g/cm³", "Neighbours: Gd has 12 Ru (3 at 3.10, 6 at 3.11 and 3 at 3.23 Å) and 4 Gd (3 at 3.28 and 1 at 3.29 Å). Ru1 has 6 Ru at 2.74 Å and 6 Gd at 3.10 Å [icosahedron]. Ru2 has 6 Ru (2 at 2.58, 2 at 2.69 and 2 at 2.74 Å) and 6 Gd (4 at 3.11 and 2 at 3.23 Å) [icosahedron].", "Formation energy: −0.248 eV per atom, from hcp Gd (space group P6_3/mmc, antiferromagnetic in PBE, unlike the real metal) and hcp Ru (space group P6_3/mmc).", "Magnetism: ferromagnetic, with a net moment of 6.79 μB per formula unit (μ₀M = 1.459 T). The moments within atomic spheres, whose radii are about 0.4 of each atom's shortest bond and so grow with it, are Gd 6.99, Ru1 −0.13, Ru2 −0.17 μB.", "This is the lowest state found from nine collinear starts. On the structure relaxed from parallel spins, rougher runs with fewer k-points give the states these energies in meV per Gd, by the share of Gd–Gd pairs that are opposed: parallel, 0; 3/4 at 3.28 Å and none at 5.28 Å, +5.3; 3/4 at 3.28 Å and 2/3 at 5.28 Å, +8.9; 1/4 at 3.28 Å and none at 5.28 Å, +9.2; all at 3.28 Å and none at 5.28 Å, +13.0. With each relaxed and with the full k-points, the best other state lies 7.0 meV per Gd higher. The list leaves out further states, from +9.4 up.", "Band gap (PBE): none, so it is a metal. The density of states at the Fermi level, averaged over about 0.1 eV, is 1.15 per eV per atom. Its spin polarisation is 9%, in favour of the majority spin."]}, "run_times": {"this_calculation": ["VASP, PBE single point, 8 runs (12 atoms, spin-polarised): from 2.2 min (32 k-points, light settings) to 13 min (320 k-points) on 16 vCPUs, summing to 51 min.", "VASP, PBE single point, 5 runs (spin-polarised, light settings): from 11 min (24 atoms, 72 k-points) to 1.9 h (48 atoms, 48 k-points) on 32 vCPUs, summing to 2.7 h.", "The learned potential PET-OMat, finite-difference Hessian to precondition DFT's relaxation, 3 runs (12 atoms): 10 to 16 s each on 4 vCPUs (AMD EPYC), summing to 42 s.", "VASP, PBE relaxation, 3 runs (12 atoms, spin-polarised): from 11 min (320 k-points, 3 steps) to 12 min (320 k-points, 2 steps) on 16 vCPUs, summing to 33 min.", "VASP, PBE single point with band energies (12 atoms, 320 k-points, bands at 64 k-points, spin-polarised): 15 min on 16 vCPUs (AMD EPYC).", "Together these used 112 vCPU-hours."]}}